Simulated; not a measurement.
{"series": "Core levels after a step on several surfaces: first HfI₄ binds at X–H and loses I as HI; and in this step the grafted group loses I as HI to another X–H", "what_changes": "the surface", "about": "These values are gathered from the members' own records, and the series may have further members that aren't given here. A pair of members is compared in the methods that have both. The methods disagree on it if two put it in opposite orders, each by more than any stated margin, and it's otherwise too close to tell if one is within that margin. Signs are counted likewise. A percentage is null where the mean size is within the margin. Agreement between methods doesn't show that they're right.", "quantities": [{"quantity": "Hf 4f7/2 binding energy from the clean face's vacuum level, in eV", "methods_and_checks": ["Plane-wave PAW DFT in VASP 6.6.1, as the difference of total energies with and without a core hole, corrected on a surface for the hole's periodic images. Each functional takes the same structure, which r²SCAN+rVV10 in our DFT code relaxed, mostly from a learned potential's proposal. Each element's binding energies are tied to one measured line, so the functionals' agreement on their size shows little, and it's their changes between members that test them. The runs have a frozen core, and on our test molecules r²SCAN's 2p shifts of Al, Si, P and S were on average 6 to 7% larger than all-electron PySCF's, by up to 0.6 eV, and some metals' were off by as large a share or more. A small shift whose initial- and final-state parts nearly cancel can be off by a larger one. A member with unlike atoms of an element gives the sort that its note names. Unless the quantity names an element, that atom can be of another element from one member to the next, as the one that binds comes first. Outside metals each face has its own zero, its vacuum level, so a change of binding energy between faces includes that of their potentials, and spectra wouldn't show it as it stands. Members can differ in their site and coverage, and their own records have the known errors."], "members": [{"member": "amorphous SiO₂ with 4.1 OH per nm²", "note": "4f7/2 of Hf in HfI2, bonded to 2 I, and to 2 O of the surface; its sort is unchecked against measurements", "r²SCAN": 22.9, "HSE06": 22.93, "PBEsol": 22.53}, {"member": "hydroxylated monoclinic HfO₂(-111), with 2.3 terminal OH and 2.3 bridging OH per nm²", "note": "4f7/2 of Hf in HfI2, bonded to 2 I, and to 3 O of the surface; its sort is unchecked against measurements", "r²SCAN": 21.07, "HSE06": 21.07, "PBEsol": 20.74}], "agreement": {"margin": 0.1, "all methods": {"on_each_member's_sign": {"agree": 2, "disagree": 0}, "on_each_pair's_order": {"agree": 1, "disagree": 0}}, "HSE06 against r²SCAN": {"on_each_member's_sign": {"agree": 2, "disagree": 0}, "on_each_pair's_order": {"agree": 1, "disagree": 0}, "mean_difference": 0.015, "mean_absolute_difference_as_percent_of_the_mean_size": 0.1, "mean_absolute_difference_in_changes_between_members_as_percent_of_their_mean_size": 1.6}, "PBEsol against r²SCAN": {"on_each_member's_sign": {"agree": 2, "disagree": 0}, "on_each_pair's_order": {"agree": 1, "disagree": 0}, "mean_difference": -0.35, "mean_absolute_difference_as_percent_of_the_mean_size": 1.6, "mean_absolute_difference_in_changes_between_members_as_percent_of_their_mean_size": 2.2}}}, {"quantity": "I 3d5/2 binding energy from the clean face's vacuum level, in eV", "methods_and_checks": ["Plane-wave PAW DFT in VASP 6.6.1, as the difference of total energies with and without a core hole, corrected on a surface for the hole's periodic images. Each functional takes the same structure, which r²SCAN+rVV10 in our DFT code relaxed, mostly from a learned potential's proposal. Each element's binding energies are tied to one measured line, so the functionals' agreement on their size shows little, and it's their changes between members that test them. The runs have a frozen core, and on our test molecules r²SCAN's 2p shifts of Al, Si, P and S were on average 6 to 7% larger than all-electron PySCF's, by up to 0.6 eV, and some metals' were off by as large a share or more. A small shift whose initial- and final-state parts nearly cancel can be off by a larger one. A member with unlike atoms of an element gives the sort that its note names. Unless the quantity names an element, that atom can be of another element from one member to the next, as the one that binds comes first. Outside metals each face has its own zero, its vacuum level, so a change of binding energy between faces includes that of their potentials, and spectra wouldn't show it as it stands. Members can differ in their site and coverage, and their own records have the known errors."], "members": [{"member": "amorphous SiO₂ with 4.1 OH per nm²", "note": "3d5/2 of I in HfI2, bonded to Hf; its sort is unchecked against measurements", "r²SCAN": 625.83, "HSE06": 625.89, "PBEsol": 625.82}, {"member": "hydroxylated monoclinic HfO₂(-111), with 2.3 terminal OH and 2.3 bridging OH per nm²", "note": "3d5/2 of I in HfI2, bonded to Hf, and to Hf of the surface; its sort is unchecked against measurements", "r²SCAN": 624.06, "HSE06": 624.11, "PBEsol": 624.12}], "agreement": {"margin": 0.1, "all methods": {"on_each_member's_sign": {"agree": 2, "disagree": 0}, "on_each_pair's_order": {"agree": 1, "disagree": 0}}, "HSE06 against r²SCAN": {"on_each_member's_sign": {"agree": 2, "disagree": 0}, "on_each_pair's_order": {"agree": 1, "disagree": 0}, "mean_difference": 0.055, "mean_absolute_difference_as_percent_of_the_mean_size": 0.0, "mean_absolute_difference_in_changes_between_members_as_percent_of_their_mean_size": 0.6}, "PBEsol against r²SCAN": {"on_each_member's_sign": {"agree": 2, "disagree": 0}, "on_each_pair's_order": {"agree": 1, "disagree": 0}, "mean_difference": 0.025, "mean_absolute_difference_as_percent_of_the_mean_size": 0.0, "mean_absolute_difference_in_changes_between_members_as_percent_of_their_mean_size": 4.0}}}, {"quantity": "shift from the substrate's own line, of a surface atom that the species has changed, in eV", "methods_and_checks": ["Plane-wave PAW DFT in VASP 6.6.1, as the difference of total energies with and without a core hole, corrected on a surface for the hole's periodic images. Each functional takes the same structure, which r²SCAN+rVV10 in our DFT code relaxed, mostly from a learned potential's proposal. Each element's binding energies are tied to one measured line, so the functionals' agreement on their size shows little, and it's their changes between members that test them. The runs have a frozen core, and on our test molecules r²SCAN's 2p shifts of Al, Si, P and S were on average 6 to 7% larger than all-electron PySCF's, by up to 0.6 eV, and some metals' were off by as large a share or more. A small shift whose initial- and final-state parts nearly cancel can be off by a larger one. A member with unlike atoms of an element gives the sort that its note names. Unless the quantity names an element, that atom can be of another element from one member to the next, as the one that binds comes first. Outside metals each face has its own zero, its vacuum level, so a change of binding energy between faces includes that of their potentials, and spectra wouldn't show it as it stands. Members can differ in their site and coverage, and their own records have the known errors."], "members": [{"member": "amorphous SiO₂ with 4.1 OH per nm²", "note": "1s of surface O bonded to Si, and to Hf of the species; its sort is unchecked against measurements", "r²SCAN": -0.75, "HSE06": -0.71, "PBEsol": -0.68}, {"member": "hydroxylated monoclinic HfO₂(-111), with 2.3 terminal OH and 2.3 bridging OH per nm²", "note": "4f7/2 of surface Hf bonded to 6 O, and to I of the species; its sort is unchecked against measurements", "r²SCAN": 0.05, "HSE06": 0.07, "PBEsol": 0.03}], "agreement": {"margin": 0.1, "all methods": {"on_each_member's_sign": {"agree": 1, "disagree": 0, "too_close_to_tell": 1}, "on_each_pair's_order": {"agree": 1, "disagree": 0}}, "HSE06 against r²SCAN": {"on_each_member's_sign": {"agree": 1, "disagree": 0, "too_close_to_tell": 1}, "on_each_pair's_order": {"agree": 1, "disagree": 0}, "mean_difference": 0.03, "mean_absolute_difference_as_percent_of_the_mean_size": 7.5, "mean_absolute_difference_in_changes_between_members_as_percent_of_their_mean_size": 2.5}, "PBEsol against r²SCAN": {"on_each_member's_sign": {"agree": 1, "disagree": 0, "too_close_to_tell": 1}, "on_each_pair's_order": {"agree": 1, "disagree": 0}, "mean_difference": 0.025, "mean_absolute_difference_as_percent_of_the_mean_size": 11.2, "mean_absolute_difference_in_changes_between_members_as_percent_of_their_mean_size": 11.2}}}]}